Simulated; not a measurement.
{"formula": "CuCoBrCl3", "space_group": "P1", "property": "refractive index and optical absorption", "method": {"name": "r²SCAN+U+rVV10 by independent particles, moved to HSE06's gap, without excitons, local fields, phonons or spin–orbit coupling", "program": "dft", "known_error": "We have no test on magnets, and in our tests on 54 other crystals with direct gaps over 1.2 eV, it missed the refractive index measured below the gap by 3% on average."}, "notes": ["The onsets share the error of HSE06's gap. In our tests on 44 magnetic insulators of 3d metals, HSE06 missed the measured gap, mostly an edge of absorption, by 0.7 eV on average, and was usually too wide.", "The remaining notes are on the crystal's structure and ground state.", "r²SCAN binds monovalent Cu in halides too weakly against divalent Cu and the metal, by 0.3 to 0.5 eV for each Cu atom in our tests against measurement. So it makes the real CuCl, CuBr and CuI unstable, and halides with less Cu too stable.", "r²SCAN+U+rVV10 can choose the wrong magnetic order, or give one to a crystal that really has none."], "caution": "Some of these results are doubtful; see the notes after them.", "structure": {"cell": {"a": 6.244, "b": 6.331, "c": 5.807, "alpha": 122.76, "beta": 122.63, "gamma": 88.74}, "sites": [["Cu", "1a", 0, 0, 0], ["Co", "1a", 0.7397, 0.2332, 0.4822], ["Br", "1a", 0.1208, 0.6173, 0.7757], ["Cl", "1a", 0.3536, 0.2996, 0.1858], ["Cl", "1a", 0.6771, 0.1569, 0.787], ["Cl", "1a", 0.8335, 0.8755, 0.1855]], "relaxed_in": "r²SCAN+U+rVV10 (U = 2.3 eV on Co)", "starting_structure": "a calculated one from the Open Quantum Materials Database"}, "values": {"refractive_index_at_long_wavelengths": 1.92, "electronic_permittivity": 3.68, "refractive_index_at_589_nm": 2.14, "refractive_index_at_589_nm_by_polarisation": {"at 45° from c": 2.0, "at 21° from a": 2.15, "at 27° from b": 2.25}, "birefringence_at_long_wavelengths": 0.177, "birefringence_at_589_nm": 0.248, "abbe_number": null, "onset_of_direct_absorption_at_1_per_μm_eV": 2.23, "onset_above_band_gap_eV": 0.05, "onset_of_direct_absorption_at_10_per_μm_eV": 2.35, "direct_absorption_at_589_nm_per_μm": 0, "efficiency_of_an_ideal_solar_cell_0.5_μm_thick_by_direct_absorption_percent": 17.3}, "ground_state": {"method": "r²SCAN+U+rVV10", "program": "dft", "energy_above_hull_meV_per_atom": 96, "magnetic_order": "ferromagnetic", "kind_of_order_is_decided_in_this_method": false}, "notes_on_the_results": {"notes": ["Every transition is moved up by 1.28 eV, which makes the least direct gap 2.22 eV, as in HSE06. The band gap in HSE06 is 2.18 eV, and without a phonon or the flip of a spin nothing is absorbed between the two.", "The transition across r²SCAN+U+rVV10's least direct gap, at Γ, is weak: its Kane energy 2|p|²/m is 0.08 eV, as a mean over polarisations. No transition at that point up to 3.0 eV higher has a mean Kane energy of 1 eV.", "The polarisations' onsets lie close together: their spread, from where one reaches 1 per μm to where all do, is 0.07 eV.", "Up to 9 eV, the mean ε₂, smoothed by 0.1 eV, has 5 peaks, of which the lowest in energy and the most prominent are 1.7 at 2.5 eV, 1.7 at 3.6 eV, 1.8 at 4.8 eV and 1.5 at 5.8 eV.", "The mean index rises by 0.0515 from 656 to 486 nm, for an Abbe number of 22.1, which doesn't count, since the crystal absorbs at or near those wavelengths.", "Sunlight (AM1.5G) offers 10.9 mA/cm² above the band gap of 2.18 eV, of which a film 500 nm thick on a mirror, with no reflection at its front, absorbs 10.0. With only the radiative loss of a perfect absorber with that gap, a film's efficiency would be 17.3%. That is as uncertain as the absorption near the edge.", "The shift exceeds the gap that it corrects, so the strength of the absorption near the edge is uncertain. Where that absorption is strong, the index is uncertain too, even at long wavelengths. In a magnet one shift for all transitions is crude, and those within an ion's own shell, which colour many such crystals, are missing.", "The remaining notes are on the crystal's structure and ground state.", "The crystal's relaxation moved far from the starting structure.", "The magnetic order is undecided, since the lowest states are too close to rank with confidence.", "The gap depends on the order: in r²SCAN+U+rVV10 and on the same k-points, another state, with opposed spins and no net moment, has a gap that is 0.13 eV wider.", "The crystal has moments on Cu, which has no U, and in our tests on such compounds the gap in r²SCAN+U+rVV10 was typically a third of HSE06's."]}, "run_times": {"this_property": ["HSE06 single point with band energies (6 atoms, 4×4×4 k-mesh, bands at 3 k-points, spin-polarised): 46 s on 16 vCPUs (Intel Xeon).", "r²SCAN+U+rVV10 single point with independent-particle optics (6 atoms, 384 k-points, 67 bands, k·p interpolation between the k-points, spin-polarised): 1.9 min on 16 vCPUs (Intel Xeon).", "r²SCAN+U+rVV10 single point with independent-particle optics (6 atoms, 384 k-points, 1 k-point for the optics, 15 empty bands, spin-polarised): 2.0 min on 16 vCPUs (Intel Xeon).", "Together these used 76 vCPU-minutes."]}}